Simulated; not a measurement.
{"formula": "Ca3B2N4", "space_group": "Cmce", "property": "spin–orbit splittings at the band edges", "method": {"name": "r²SCAN with spin–orbit coupling", "program": "dft", "known_error": "In our tests on 11 semiconductors with no atom heavier than tellurium, r²SCAN's split-off energies were typically 5% under the measured ones (in Carrier and Wei, arXiv:cond-mat/0403409), while its gaps are usually too narrow, and its spin splittings have had only one test against measurement (Sakano et al., arXiv:1205.3005)."}, "notes": ["The bands, and so the gap, were made self-consistent with spin–orbit coupling, with no atom moved.", "The crystal has an inversion, which with time reversal keeps every level twofold, so no band's spins are split.", "Coordinates of k are in the reciprocal axes of the conventional cell.", "The remaining notes are on the crystal's structure and ground state.", "The gap in r²SCAN is typically 20 to 30% too narrow, by our tests."], "values": {"r²SCAN_gap_without_the_coupling_eV": 2.98, "r²SCAN_gap_with_the_coupling_eV": 2.98, "valence_top_at": "zone-boundary point k = (1, 0, 0)", "conduction_bottom_at": "Γ", "valence_spin_splitting_meV": 0, "valence_spin_splitting_coefficient_α_eV_Å": 0, "conduction_spin_splitting_meV": 0, "conduction_spin_splitting_coefficient_α_eV_Å": 0}, "structure": {"cell": {"a": 10.195, "b": 7.307, "c": 20.92}, "sites": [["Ca", "4a", 0, 0, 0], ["Ca", "8f", 0, 0.034, 0.2456], ["Ca", "8f", 0, 0.2371, 0.8792], ["Ca", "16g", 0.2461, 0.0232, 0.3773], ["B", "8c", 0.25, 0.25, 0], ["B", "8e", 0.25, 0.2855, 0.25], ["B", "8f", 0, 0.2285, 0.63], ["N", "8f", 0, 0.0503, 0.6432], ["N", "8f", 0, 0.09, 0.1214], ["N", "16g", 0.1584, 0.2146, 0.7956], ["N", "16g", 0.1787, 0.2086, 0.9485]], "relaxed_in": "r²SCAN", "starting_structure": "a calculated one from the Materials Project"}, "ground_state": {"method": "r²SCAN", "program": "dft", "energy_above_hull_meV_per_atom": 0, "magnetic_order": "none"}, "notes_on_the_results": {"notes": ["Without the coupling, neither edge is a threefold level that lies clear of the other bands, so no split-off energy is given."]}, "run_times": {"this_property": ["r²SCAN+SOC single point with band energies (54 atoms, 16 k-points, with a search for the band edges over many further k-points): 61 s on 16 vCPUs (Intel Xeon)."]}}